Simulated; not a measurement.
{"material": "Ti6O", "space_group": "P-31m (162)", "method": "Plane-wave PAW DFT in our DFT code, on a perfect, fully ordered crystal, which may really be disordered, or stable only at another pressure or temperature. The main method, r²SCAN, relaxed it at 0 K within its space group, and searched its primitive cell for a lower electronic or magnetic state. Its Fermi surface is in r²SCAN, PBEsol, LAK (the meta-GGA of Lebeda, Aschebrock and Kümmel) and HSE06, all from that structure and any moments, with no further search. Spin–orbit coupling is left out unless it's named. The interpolated bands were cut into sheets at a row of energies, for a thermal mean at 295 K, and Chambers's formula was summed over the electrons' semiclassical orbits on them, without magnetic breakdown. Except in any section on phonons, the scattering isn't calculated. Every state is assumed to have either the same mean free path λ or the same relaxation time, whose size then cancels from the weak-field Hall coefficient. In HSE06 the sheets are the program's coarser ones, since the run with the usual ones failed. The Hall tensors for assumed scattering in HSE06, at 295 K, and any bands' parts of them, come instead from further runs, in which our own code summed the weak-field limit of Chambers's formula over the sheets' triangles, with no orbits. Those sheets were cut at the usual accuracy.", "definitions": "The Hall tensor R is that of E = (R B) × J, and is negative for electrons. Its mean is a third of its trace. The Hall density is 1/|eR|, from that mean, and counts the carriers only for a single round pocket. ρλ is the resistivity times an equal path, and its mean is that of the mean conductivity. The Hall mobility is the size of the mean R over the mean resistivity, so in an anisotropic metal it mixes directions. It's left out where the anisotropy is extreme, or puts it above the mobility for every choice of axes. The ballistic conductance is per area of the named plane. x lies along a, y in the plane of a and b, and z at right angles to both.", "tests": "Our tests, as shares of a Hall tensor's largest component (or of 0.5e-10 m³/C, if that is more), for assumed scattering: in the main method, finer meshes and sheets moved about 4,000 metals' tensors at 0 K by a median 0.3%, about one in 100 by over 10%, and the worst by 56%. Our own sum over the triangles stands in for the orbits where the usual sheets failed, where ρλ differs over tenfold between directions, or where the tensors at 0 and 295 K lie very far apart. In PBEsol, VASP with BoltzTraP2 repeated 131 cells of up to 8 atoms within a median 2.5% for equal paths and 5% for equal times, though a tenth were over about 20% off, and the worst 73%. The finer settings moved the mean transverse magnetoresistance at 100 T nm by a median 0.3% of itself and up to 20%, where it's over 0.001%. HSE06's k-mesh is twice as coarse as the others', and neither it nor the phonons' meshes were tested.", "lab_check": "Our Hall coefficients missed their lab check, which was fixed beforehand for equal paths. In 15 nonmagnetic compounds at room temperature, two of them silicides and none an aluminide, the main method's differed from the measured ones by a median 59%, with one sign wrong, and 5 of 14 elements' signs were wrong too. For equal times the compounds' differed by 57%, with no sign wrong. With the phonons' own scattering they differed by 39%, with no sign wrong, in the 14 that gave a value. Most of the measurements are of films or were read off figures, and three doubtful ones were left out. Other studies of three of our worst misses, which we looked for only afterwards, differ from those used by up to tenfold and lie nearer to ours, so these figures may overstate our errors up to twofold.", "series": ["The O–Ti system: Hall coefficients"], "doubts": ["Some of these results are doubtful; see the notes after them."], "with_the_phonons'_scattering": {"method": "The linearised Boltzmann equation was solved at 295 K, at each functional's own 0 K lattice and without spin–orbit coupling, with harmonic phonons and their couplings from density-functional perturbation theory. It leaves out thermal expansion, anharmonicity, defects and all other scattering. The mean free path is ρλ over the resistivity, averaged over three axes.", "by_method": {"r²SCAN": {"Hall_coefficient_1e-10_m3_C": {"field along a": -1.7, "field along c": 0.527, "mean": -0.957}, "resistivity_uohm_cm": {"along a": 92.6, "along c": 41.2, "mean": 65.4}, "mean_free_path_nm": 2.82, "Hall_mobility_cm2_V_s": 1.5, "cell_lengths_A": [5.103, 5.103, 4.728]}}, "the_resistivity's_lab_check": "This method missed its lab check. At room temperature the main method differed from the measured phonon-limited resistivities of 10 compounds by a factor of 1.6 on average (7 too low). Studies of one compound can differ by 70%. It differed from 16 less certain values, most of which include defects' resistance, by a factor of 1.9 on average (15 too low)."}, "Hall_coefficient_at_295_K_for_assumed_scattering_1e-10_m3_C": {"r²SCAN": {"equal_mean_free_paths": {"field along a": -1.02, "field along c": 3.32, "mean": 0.423}, "equal_relaxation_times": {"field along a": -1.95, "field along c": -1.24, "mean": -1.71}}, "PBEsol": {"equal_mean_free_paths": {"field along a": -0.667, "field along c": 4.95, "mean": 1.21}, "equal_relaxation_times": {"field along a": -1.83, "field along c": -0.532, "mean": -1.4}}, "LAK": {"equal_mean_free_paths": {"field along a": -1.17, "field along c": 2.45, "mean": 0.036}, "equal_relaxation_times": {"field along a": -2.28, "field along c": -1.55, "mean": -2.04}}, "HSE06": {"equal_mean_free_paths": {"field along a": -1.1, "field along c": 2.75, "mean": 0.181}, "equal_relaxation_times": {"field along a": -2.39, "field along c": -0.721, "mean": -1.84}}}, "its_mean_for_equal_paths": {"sign": "It's within 0.05e-10 m³/C of zero in at least one method, so its sign is unsure.", "range_across_methods_1e-10_m3_C": 1.17, "as_percent_of_their_mean_size": 250.0, "equal_times_give_the_opposite_sign_in": ["r²SCAN", "PBEsol", "HSE06"]}, "by_band_in_r²SCAN_for_equal_paths": {"about": "The bands near the Fermi level, upwards in energy, but for those with next to no part. Two that a screw axis sticks together on a face of the zone count as one.", "bands": [{"percent_of_the_conductivity": 43.0, "part_of_the_mean_Hall_coefficient_1e-10_m3_C": 2.96}, {"percent_of_the_conductivity": 53.1, "part_of_the_mean_Hall_coefficient_1e-10_m3_C": -1.43}, {"percent_of_the_conductivity": 3.9, "part_of_the_mean_Hall_coefficient_1e-10_m3_C": -1.11}]}, "magnetoresistance": {"about": "The rise of the resistivity in a field, in % and to no finer than 0.001, for equal paths. It depends only on the field times the path. A mean is over fields and currents along x, y and z. These values have no lab check.", "transverse_mean": {"r²SCAN": {"100 T nm": 1.1, "1000 T nm": 25.0}, "PBEsol": {"100 T nm": 1.0, "1000 T nm": 25.0}, "LAK": {"100 T nm": 1.2, "1000 T nm": 25.0}, "HSE06": {"100 T nm": 1.4, "1000 T nm": 24.0}}, "longitudinal_mean": {"r²SCAN": {"100 T nm": 0.62, "1000 T nm": 11.0}, "PBEsol": {"100 T nm": 0.58, "1000 T nm": 11.0}, "LAK": {"100 T nm": 0.7, "1000 T nm": 11.0}, "HSE06": {"100 T nm": 0.88, "1000 T nm": 11.0}}, "in_r²SCAN_at_100_T_nm": {"field along x": {"current along x": 0.83, "current along y": 1.9, "current along z": 0.61}, "field along y": {"current along x": 1.9, "current along y": 0.85, "current along z": 0.62}, "field along z": {"current along x": 0.73, "current along y": 0.73, "current along z": 0.17}}}, "Fermi_surface": {"r²SCAN": {"rho_lambda_1e-16_ohm_m2": {"along a": 25.3, "along c": 12.4, "mean": 18.8}, "mean_speed_1e5_m_s": 2.65, "ballistic_conductance_1e15_S_m2": {"(0001)": 0.477, "(10-10)": 0.315, "(11-20)": 0.317, "(10-11)": 0.44}}, "PBEsol": {"rho_lambda_1e-16_ohm_m2": {"along a": 26.1, "along c": 12.4, "mean": 19.1}, "mean_speed_1e5_m_s": 2.47, "ballistic_conductance_1e15_S_m2": {"(0001)": 0.479, "(10-10)": 0.307, "(11-20)": 0.31, "(10-11)": 0.435}}, "LAK": {"rho_lambda_1e-16_ohm_m2": {"along a": 24.9, "along c": 12.4, "mean": 18.6}, "mean_speed_1e5_m_s": 2.77, "ballistic_conductance_1e15_S_m2": {"(0001)": 0.481, "(10-10)": 0.32, "(11-20)": 0.322, "(10-11)": 0.444}}, "HSE06": {"rho_lambda_1e-16_ohm_m2": {"along a": 26.4, "along c": 12.1, "mean": 18.9}, "mean_speed_1e5_m_s": 3.68, "ballistic_conductance_1e15_S_m2": {"(0001)": 0.486, "(10-10)": 0.302, "(11-20)": 0.304, "(10-11)": 0.441}}}, "at_0_K": {"Hall_coefficient_1e-10_m3_C": {"r²SCAN": {"equal_mean_free_paths": {"field along a": -0.707, "field along c": 4.21, "mean": 0.932}, "equal_relaxation_times": {"field along a": -1.73, "field along c": -0.281, "mean": -1.25}}}, "largest_change_of_a_component_with_finer_meshes_and_sheets_in_r²SCAN": {"equal_mean_free_paths": {"1e-10_m3_C": 0.013, "percent_of_the_largest_component": 0.3}, "equal_relaxation_times": {"1e-10_m3_C": 0.004, "percent_of_the_largest_component": 0.2}}}, "copper_calculated_likewise": {"Hall_coefficient_at_295_K_1e-10_m3_C": {"with_the_phonons'_scattering": {"r²SCAN": -0.399, "PBEsol": -0.389, "RPBE": -0.477}, "equal_mean_free_paths": {"r²SCAN": -0.357, "PBEsol": -0.358, "LAK": -0.35, "HSE06": -0.375}, "equal_relaxation_times": {"r²SCAN": -0.452, "PBEsol": -0.453, "LAK": -0.444, "HSE06": -0.472}}, "transverse_magnetoresistance_at_100_T_nm_percent": {"r²SCAN": 0.027, "PBEsol": 0.027, "LAK": 0.027, "HSE06": 0.028}}, "structure_in_r²SCAN": {"conventional_cell": {"lengths_A": [5.1026, 5.1026, 4.7285], "angles_deg": [90.0, 90.0, 120.0]}, "primitive_vectors_A": [[5.1026, 0.0, 0.0], [-2.5513, 4.419, 0.0], [0.0, 0.0, 4.7285]], "fractional_sites": [["Ti", 0.3304, 0.0, 0.2603], ["Ti", 0.0, 0.3304, 0.2603], ["Ti", 0.6696, 0.6696, 0.2603], ["Ti", 0.0, 0.6696, 0.7397], ["Ti", 0.6696, 0.0, 0.7397], ["Ti", 0.3304, 0.3304, 0.7397], ["O", 0.0, 0.0, 0.0]]}, "notes_on_the_results": {"doubts": ["In HSE06 the program warned of a possible lower state, with a gap or unpaired spins, though true metals can get that warning too. None was searched for.", "The mean Hall coefficient's sign depends on the scattering: r²SCAN's for equal paths is the opposite of that for equal times and the phonons' own scattering in r²SCAN, and so may be wrong.", "In r²SCAN its bands' parts of the mean Hall coefficient for equal paths nearly cancel, so unequal scattering could change even its sign.", "In r²SCAN its ρλ differs 2-fold between directions, so a polycrystal's Hall coefficient can lie far from this mean."]}, "run_times": ["r²SCAN relaxation of the crystal, with a search for lower electronic states, in our DFT code (7 atoms): 318 s on 16 vCPUs (Intel Xeon).", "r²SCAN Fermi sheets at 295 K, with their orbits in a magnetic field, in our DFT code (7 atoms): 364 s on 16 vCPUs (AMD EPYC).", "r²SCAN Fermi sheets at 0 K, with their orbits in a magnetic field, in our DFT code, 2 runs (7 atoms): 25 to 151 s each on 16 vCPUs (AMD EPYC, Intel Xeon).", "PBEsol Fermi sheets at 295 K, with their orbits in a magnetic field, in our DFT code (7 atoms): 873 s on 16 vCPUs (Intel Xeon).", "LAK Fermi sheets at 295 K, with their orbits in a magnetic field, in our DFT code (7 atoms): 824 s on 16 vCPUs (Intel Xeon).", "HSE06 Fermi sheets at 295 K, with their orbits in a magnetic field, in our DFT code, in which at least one calculation stopped for want of memory: 1,005 s on 16 vCPUs (Intel Xeon).", "HSE06 Fermi sheets at 295 K, with their orbits in a magnetic field, in our DFT code (7 atoms): 347 s on 16 vCPUs (Intel Xeon).", "r²SCAN phonons and their Hall coefficient, in our DFT code (7 atoms): 4,373 s on 32 vCPUs (Intel Xeon).", "HSE06 Fermi sheets at 295 K, for the sum over their triangles, in our DFT code, 2 runs (7 atoms): 140 to 567 s each on 16 vCPUs (AMD EPYC)."]}